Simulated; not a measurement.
{"formula": "Sc5Ni4Ga", "space_group": "P4/mmm", "property": "orbital make-up of the electronic states", "method": {"name": "r²SCAN, with Löwdin's projections of the states", "program": "our DFT code", "known_error": "In our tests on 61 crystals, our DFT code and VASP agreed within 0.05 eV on a centre and 1 point on a share nine times in ten, but another choice of orbitals often changes a share by 10 to 60% of itself, and typically moves a centre by 0.1 eV, or by 0.3 for an early metal's d and 0.7 for a metal's p."}, "notes": ["Our DFT code projects the states on free atoms' orbitals, made orthogonal by Löwdin's method, and our own script averages over energy, so counts and shares are approximate.", "A shell's centre is the mean energy of the middle 80% of its filled states, over all its element's atoms, and its marks are the means around their 10% and 90% points. Its count includes its share of the bonds, so a formally empty shell has one too.", "Energies are from the Fermi level, and states are counted down to −12 eV, or −17 for Sc 3d, Ga 4s and Ga 4p. A shell may have gaps between its marks, so its centre is a mean and needn't be a level. Weight in a distant band can pull a mark far out, and the centre too.", "Densities of states are of both spins, and are converged to about 5%, except beside narrow peaks and in dips. Those at the Fermi level are averaged over about 0.1 eV, so beside a steep edge they take in its tail.", "The rest of the states lies in shells that aren't named, such as most elements' outer s, or in no orbital, as between the atoms. Most metals' empty p shells aren't projected on, so their neighbours' counts and shares take in part of that weight.", "The d shell of Sc is wide enough to take in part of the neighbours' states, so its weight in the filled states and at the Fermi level can be too high."], "structure": {"cell": {"a": 3.167, "c": 16.152}, "sites": [["Sc", "1a", 0, 0, 0], ["Sc", "2g", 0, 0, 0.1945], ["Sc", "2g", 0, 0, 0.3875], ["Ni", "2h", 0.5, 0.5, 0.0972], ["Ni", "2h", 0.5, 0.5, 0.2935], ["Ga", "1d", 0.5, 0.5, 0.5]], "relaxed_in": "r²SCAN", "starting_structure": "a calculated one from the Alexandria database"}, "values": {"filled_shells": {"Sc 3d": {"electrons_per_atom": 1.9, "centre_eV": -2.15, "lower_mark_eV": -3.9, "upper_mark_eV": -0.4}, "Ni 3d": {"electrons_per_atom": 8.9, "centre_eV": -2.09, "lower_mark_eV": -2.9, "upper_mark_eV": -1.2}, "Ga 4s": {"electrons_per_atom": 1.2, "centre_eV": -6.57, "lower_mark_eV": -8.5, "upper_mark_eV": -3.3}, "Ga 4p": {"electrons_per_atom": 2.5, "centre_eV": -2.51, "lower_mark_eV": -6.1, "upper_mark_eV": -0.6}}, "states_at_the_fermi_level_per_eV_per_atom": 0.63, "mean_states_per_eV_per_atom_in_ranges_from_the_fermi_level": {"−1.5 to 0 eV": 0.63, "−0.3 to 0 eV": 0.65, "0 to 0.3 eV": 0.6, "0 to 1.5 eV": 0.89}, "shares_at_the_fermi_level_percent": {"Sc 3d": 44, "Ni 3d": 31, "Ga 4p": 4, "the rest": 21}, "states_at_the_fermi_level_per_eV_per_atom_of_its_element": {"Sc 3d": 0.55, "Ni 3d": 0.49, "Ga 4s": 0.025, "Ga 4p": 0.27}}, "ground_state": {"method": "r²SCAN", "program": "our DFT code", "energy_above_hull_meV_per_atom": 15, "magnetic_order": "none"}, "notes_on_the_results": {"notes": ["Within 1.5 eV of the Fermi level the density of states, per eV and atom and averaged over about 0.1 eV, is highest (1.55) at +1.15 eV. It stays above half of that from +0.58 to +1.38 eV. Within 1.5 eV of the Fermi level it is lowest (0.42) at −0.90 eV."]}, "run_times": {"this_property": ["Our DFT code, r²SCAN single point with density of states (10 atoms, 363 k-points, 1,764-point k-mesh for the density of states): 18 s on 16 vCPUs (AMD EPYC)."]}}